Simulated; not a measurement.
{"formula": "NiAuSb2", "space_group": "P-3m1", "property": "Mössbauer parameters", "of": {"nucleus": "197Au"}, "method": {"name": "r²SCAN", "program": "dft", "known_error": "Those of linear gold(I) were 11 to 38% too small, and those of square-planar gold(III) up to 1.9 mm/s off, most of all where the measured one is near zero."}, "notes": ["Spin–orbit coupling is left out, which can move the gradients at and beside Au and Sb. In our tests it moved some heavy elements' by next to nothing, and Bi's in Bi₂Se₃ by over half."], "values": {"sites": {"Au": {"isomer_shift_mm_per_s": null, "quadrupole_splitting_mm_per_s": -1.69, "Vzz_1e21_V_per_m2": -16.0, "asymmetry": 0, "Vzz_axis": "along c (towards a neighbouring Ni)"}}}, "structure": {"cell": {"a": 4.171, "c": 5.407}, "sites": [["Ni", "1a", 0, 0, 0], ["Au", "1b", 0, 0, 0.5], ["Sb", "2d", "1/3", "2/3", 0.2036]], "relaxed_in": "r²SCAN", "starting_structure": "a calculated one, made by putting other elements into a structure from the Materials Project or the Crystallography Open Database and relaxing it with the learned potential PET-OMat"}, "ground_state": {"method": "r²SCAN", "program": "dft", "energy_above_hull_meV_per_atom": 12, "magnetic_order": "none"}, "notes_on_the_results": {"notes": ["The parameters are for atoms at rest. Velocities are for the γ ray of 77.3 keV. The splitting has the sign of eQVzz, for the ground level's tabulated quadrupole moment Q of +547 mb (Stone, IAEA, INDC(NDS)-0833, 2021).", "At Au the isomer shift comes out as +1.77 mm/s.", "By Löwdin's projections in the DFT code, Au's d orbitals hold 9.66 electrons, and dxy + dx²−y² − (dxz + dyz)/2 − dz² is +0.02, with z along the axis of Vzz. These counts move charge from anions to cations, so they compare only between sites with like neighbours, and to about 0.03 electron. A positive imbalance makes Vzz more positive, but uneven p orbitals, which aren't counted, often outweigh it.", "The isomer shift is against a source in Pt, from the density at the nucleus by a straight line that is fitted to the measured shifts of 12 sites. It misses those by nearly a fifth of their range, so the shift isn't given as a value."]}, "run_times": {"this_property": ["r²SCAN single point with electric field gradients (4 atoms, 13,122 k-points): 3.6 min on 4 vCPUs (Intel Xeon).", "r²SCAN single point with electric field gradients on a coarser k-mesh as a check (4 atoms, 6,000 k-points): 64 s on 4 vCPUs (Intel Xeon).", "r²SCAN single point (4 atoms, 2,916 k-points): 26 s on 4 vCPUs (AMD EPYC).", "Together these used 20 vCPU-minutes."]}}